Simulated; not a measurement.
{"formula": "La2PdIn8", "space_group": "P4/mmm", "property": "relaxed structure and formation energy", "method": {"name": "r²SCAN", "program": "dft", "known_error": "On alloys and other crystals with few anions or none in our tests, it missed measured formation enthalpies by 0.05 eV per atom and volumes by 1.5% on average. Its competing phases and elements may have used any of our builds. Put on one zero, their energies agreed within 0.13 meV per atom in nine of ten, but about one magnetic run in fifty ended in another state."}, "notes": ["A learned potential took the relaxation's first steps, and DFT finished it. No distortion of lower symmetry was looked for, except any that an order of spins or orbitals brings, so the crystal may be unstable against one.", "The hull is built from a list of measured and predicted phases of these elements, in the same method. Most of those were relaxed by a learned potential and then loosely by DFT, which in a few left the potential's cell as it was.", "In our tests the cohesive energies of 22 transition metals missed by 0.4 eV per atom on average, and a compound carries its elements' errors in proportion.", "The states at the Fermi level are averaged over about 0.1 eV.", "A label such as In1 counts that element's sites, in the structure's order.", "The formation energy is relative to double hcp La, fcc Pd (ferromagnetic in r²SCAN, unlike the real metal; the moments lower that metal by about 10 meV per Pd atom) and tetragonal In.", "Our list of phases has no other structure of this formula, so none was compared."], "values": {"formation_energy_eV_per_atom": -0.577, "energy_above_hull_meV_per_atom": 0, "cohesive_energy_eV_per_atom": 3.41, "band_gap_eV": 0.0, "states_at_fermi_level_per_eV_per_atom": 0.43, "unenhanced_sommerfeld_coefficient_mJ_per_K2_per_mol_of_atoms": 1.02, "density_g_per_cm3": 7.7, "volume_Å3_per_atom": 25.53, "magnetic_order": "none", "dimensions_of_bonding": 3, "is_polar": false, "nearest_neighbours_Å": {"Pd–In": 2.81, "In–In": 2.99, "La–In": 3.32}, "neighbours": {"La": "12 In (4 at 3.32 and 8 at 3.37 Å)", "Pd": "8 In at 2.81 Å [cube]", "In1": "4 La at 3.37 Å and 8 In (4 at 3.37 and 4 at 3.40 Å) [cuboctahedron]", "In2": "8 In (4 at 3.29 and 4 at 3.40 Å) and 4 La at 3.37 Å [cuboctahedron]", "In3": "2 Pd at 2.81 Å, 7 In (1 at 2.99, 2 at 3.29 and 4 at 3.37 Å) and 2 La at 3.32 Å"}, "shortest_distances_of_other_pairs_Å": {"La–Pd": 3.81}, "lowest_mixture_of_other_formulas": [{"formula": "LaPdIn5", "space_group": "P4/mmm", "share_of_atoms": 0.636, "formation_energy_eV_per_atom": -0.565, "structure_is_from": "Alexandria"}, {"formula": "LaIn3", "space_group": "P6_3/mmc", "share_of_atoms": 0.364, "formation_energy_eV_per_atom": -0.598, "structure_is_by_analogy": true}], "energy_above_that_mixture_meV_per_atom": 0}, "structure": {"cell": {"a": 4.763, "c": 12.377}, "sites": [["La", "2g", 0, 0, 0.3079], ["Pd", "1a", 0, 0, 0], ["In", "2e", 0, 0.5, 0.5], ["In", "2h", 0.5, 0.5, 0.3043], ["In", "4i", 0, 0.5, 0.1208]], "relaxed_in": "r²SCAN", "before_relaxation": {"source": "a calculated one, made by putting other elements into a structure from the Materials Project or the Crystallography Open Database and relaxing it with the learned potential PET-OMat", "space_group": "P4/mmm", "cell": {"a": 4.813, "c": 12.423}, "sites": [["La", "2g", 0, 0, 0.3077], ["Pd", "1a", 0, 0, 0], ["In", "2e", 0, 0.5, 0.5], ["In", "2h", 0.5, 0.5, 0.3093], ["In", "4i", 0, 0.5, 0.1218]]}}, "notes_on_the_results": {"notes": ["The relaxed crystal is itself among the listed phases, one built by analogy with a form of Pr₂PdIn₈.", "No lower state came from starting with parallel or opposed spins."]}, "run_times": {"relaxation_and_ground_state": ["The learned potential PET-MAD, first guess at the structure, which DFT may not use (11 atoms): 12 s on 4 vCPUs (AMD EPYC).", "r²SCAN single point, 6 runs (11 atoms): from 11 s (128 k-points, light settings) to 20 s (128 k-points, spin-polarised, light settings) on 4 vCPUs (AMD EPYC), summing to 96 s.", "r²SCAN single point, 4 runs (22 atoms, 64 k-points, spin-polarised, light settings): 9 to 20 s each on 16 vCPUs (AMD EPYC), summing to 59 s.", "r²SCAN relaxation (11 atoms, 128 k-points, 5 steps): 10 s on 16 vCPUs (AMD EPYC).", "r²SCAN single point with band energies (11 atoms, 192 k-points, bands at 102 k-points): 13 s on 16 vCPUs (AMD EPYC).", "Together these used 29 vCPU-minutes."]}}